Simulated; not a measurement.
{"formula": "Ba7Ag(BO3)6", "space_group": "P-1", "property": "refractive index and optical absorption", "method": {"name": "r²SCAN by independent particles, moved to HSE06's gap, without excitons, local fields, phonons or spin–orbit coupling", "program": "dft", "known_error": "We have no test on magnets, and in our tests on 54 other crystals with direct gaps over 1.2 eV, it missed the refractive index measured below the gap by 3% on average."}, "notes": ["The onsets share the error of HSE06's gap. We have no test on such magnets, and in our tests on 44 magnetic insulators of 3d metals HSE06 missed the measured gap by 0.7 eV on average.", "Coordinates of k are in the reciprocal axes of the conventional cell.", "The remaining notes are on the crystal's structure and ground state.", "r²SCAN can choose the wrong magnetic order, or give one to a crystal that really has none."], "caution": "Some of these results are doubtful; see the notes after them.", "structure": {"cell": {"a": 8.102, "b": 8.13, "c": 8.47, "alpha": 106.38, "beta": 105.25, "gamma": 105.46}, "sites": [["Ag", "1a", 0, 0, 0], ["Ba", "1h", 0.5, 0.5, 0.5], ["Ba", "2i", 0.1569, 0.7754, 0.6682], ["Ba", "2i", 0.2338, 0.3409, 0.8431], ["Ba", "2i", 0.3282, 0.8418, 0.2296], ["B", "2i", 0.1198, 0.4371, 0.1904], ["B", "2i", 0.1933, 0.1127, 0.4607], ["B", "2i", 0.4373, 0.1906, 0.1085], ["O", "2i", 0.0147, 0.7389, 0.9265], ["O", "2i", 0.0562, 0.5484, 0.2925], ["O", "2i", 0.0694, 0.9767, 0.3009], ["O", "2i", 0.1942, 0.2885, 0.5082], ["O", "2i", 0.258, 0.0793, 0.9816], ["O", "2i", 0.2933, 0.4922, 0.19], ["O", "2i", 0.3107, 0.0626, 0.5702], ["O", "2i", 0.4476, 0.7167, 0.9565], ["O", "2i", 0.4905, 0.1916, 0.275]], "relaxed_in": "r²SCAN", "starting_structure": "a guess, made by putting other elements into another crystal's structure, and relaxing or resizing it with learned potentials"}, "values": {"refractive_index_at_long_wavelengths": 3.21, "electronic_permittivity": 10.3, "refractive_index_at_589_nm": 1.99, "refractive_index_at_589_nm_by_polarisation": {"at 29° from c": 1.47, "at 16° from a": 1.97, "nearly perpendicular to the ac plane": 2.43}, "birefringence_at_long_wavelengths": 1.921, "birefringence_at_589_nm": 0.955, "abbe_number": null, "onset_of_direct_absorption_at_1_per_μm_eV": 0.38, "onset_above_band_gap_eV": 0.01, "onset_of_direct_absorption_at_10_per_μm_eV": 0.41, "direct_absorption_at_589_nm_per_μm": 16, "efficiency_of_an_ideal_solar_cell_0.5_μm_thick_by_direct_absorption_percent": 7.7}, "ground_state": {"method": "r²SCAN", "program": "dft", "energy_above_hull_meV_per_atom": 12, "magnetic_order": "ferromagnetic", "kind_of_order_is_decided_in_this_method": false}, "notes_on_the_results": {"notes": ["Every transition is moved up by 0.21 eV, which makes the least direct gap 0.38 eV, as in HSE06. That is also its band gap, to within 0.02 eV.", "The transition across r²SCAN's least direct gap, at a point near k = (0.24, 0.25, −0.28), is weak: its Kane energy 2|p|²/m is 0.08 eV, as a mean over polarisations. No transition at that point up to 3.0 eV higher has a mean Kane energy of 1 eV. But absorption is strong just above that gap, so the transition across the least direct gap doesn't describe the edge.", "Some polarisation reaches 1 per μm at 0.38 eV, and at 1.10 eV all of them do, a spread of 0.72 eV. The first polarisation lies at 33° from c and the last at 13° from a, 61° apart.", "Up to 7 eV, the mean ε₂, smoothed, has 6 peaks, of which the lowest in energy and the most prominent are 13 at 0.5 eV, 5.2 at 1.4 eV, 2.6 at 2.2 eV and 1.8 at 3.0 eV.", "Light of 589 nm lies above the direct gap, so the index there is the real part of a complex one, which we haven't tested and which can change fast with the wavelength. The mean index doesn't rise from 656 nm to 486, where it is 1.80 and 1.51, so it has no Abbe number.", "Sunlight (AM1.5G) offers 67.3 mA/cm² above the band gap of 0.37 eV, of which a film 500 nm thick on a mirror, with no reflection at its front, absorbs 63.8. With only the radiative loss of a perfect absorber with that gap, a film's efficiency would be 7.7%. That is as uncertain as the absorption near the edge.", "The shift exceeds the gap that it corrects, so the strength of the absorption near the edge is uncertain. Where that absorption is strong, the index is uncertain too, even at long wavelengths. In a magnet one shift for all transitions is crude, and those within an ion's own shell, which colour many such crystals, are missing. Local fields, which are strong in a molecule or a molecular ion, would lower the index most along its bonds, and can halve the birefringence.", "The remaining notes are on the crystal's structure and ground state.", "The crystal's relaxation began in space group R-3 with 32 atoms in the primitive cell, and didn't keep that symmetry.", "The magnetic order is undecided, since the lowest states are too close to rank with confidence.", "In r²SCAN, a gap as narrow as this crystal's is often half the real one, or less."]}, "run_times": {"this_property": ["HSE06 single point with band energies, 2 runs (32 atoms, 18 k-points, spin-polarised): 2.3 min (bands at 11 k-points) and 2.8 min (bands at 14 k-points) on 16 vCPUs (AMD EPYC).", "PBEsol+U single point (32 atoms, 8 k-points, spin-polarised): 21 s on 4 vCPUs (AMD EPYC).", "HSE06 single point (32 atoms, 18 k-points, spin-polarised): 9.7 min on 16 vCPUs (AMD EPYC).", "r²SCAN single point with independent-particle optics, 2 runs (32 atoms, 96 k-points, spin-polarised): 2.3 min (1 k-point for the optics, 72 empty bands) and 49 min (136 empty bands) on 16 vCPUs (AMD EPYC).", "Together these used 18 vCPU-hours."]}}